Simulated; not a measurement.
{"molecule": "C3H6", "what": "The cross section and rate for the ionisation of propene by electrons, with its polarisability, in the gas", "formula": "C3H6", "smiles": "C=CC", "about": "Each species is calculated as one molecule in vacuum, in its lowest form found. Molecules are chosen to fill series, and some have never been made.", "series": ["The ions of fluoropropenes, in the gas", "The ions of unsaturated hydrocarbons, in the gas"], "method": {"structure": "The lowest form found of the neutral, a singlet, from starts that the learned potential OrbMol-v2 proposed. It was relaxed in ωB97X-D3(BJ), in PySCF.", "cross_section": "The binary-encounter-Bethe (BEB) model of Kim and Rudd (Phys. Rev. A 50, 3954), a formula with no fitted constant, on the binding and kinetic energies of Hartree–Fock orbitals from PySCF 2.15.1. Those are in def2-TZVP. The level with the largest share (100%) of the orbital that ωB97X-D3(BJ)'s ion lacks is moved to ωB97M-V's vertical ionisation energy, as is any that lies above that, and the others keep Hartree–Fock's energies, which are often too deep. The rates depend strongly on those levels, so they're rougher than the peak. It's the total over all the ions that a collision gives, but leaves out excitation followed by autoionisation. Orbitals of like energies are listed together.", "on_G₀W₀'s_levels": "The same sum, on ωB97X-D3(BJ)'s orbitals in that basis, with their binding energies from PySCF's G₀W₀ (density-fitted, by analytic continuation), and with no level moved. Each estimates a band of the photoelectron spectrum, without spin–orbit coupling, though beyond about 20 eV a real band often breaks up into satellites. Levels that DFT puts deeper than 40 eV only keep DFT's energies, and are marked so. A level's make-up is Löwdin's, in the free atoms' orbitals.", "dipole_and_polarisability": "ωB97M-V without its VV10 term, in PySCF, with all electrons in x2c-TZVPPall and diffuse functions. The polarisability is the electronic part alone, from the dipole in small static fields."}, "checks_against_measurements": ["On 13 measured peak cross sections of main-group molecules (etchants, CO2 and halides of Si, Ga, Ge and Sn), BEB on Hartree–Fock's levels is off by a mean of 1.54 Å² (20.6%), and it misses the limits that were set beforehand (20% in values, 50% in their differences, and 85% of those with the right sign). Its mean signed error is -9.8%, and its largest is 3.71 Å². Its differences between related molecules are 38% off, and 10 of the 11 that are clearly not zero have the right sign. On those 13, BEB on G₀W₀'s levels is off by 22.7%, and misses the limits too. On 7 more (alcohols, oxides of nitrogen and C2H2), which are too few to judge, the two are off by 12.5% and 20.6%, or 16.1% and 19.5% with a rough value for SiMe4.", "The rates, and the cross sections away from the peak, aren't checked.", "On 240 measured photoelectron bands up to 20 eV, of 50 small closed-shell molecules with no metal (matched in order), G₀W₀ is off by a mean of 0.24 eV (1.6%) and at most 1.0 eV, which passes the limit of 3% that was set beforehand. On 58 measured first bands of closed shells, many with heavy atoms, G₀W₀ is off by a mean of 0.15 eV (1.3%) and at most 0.5 eV, which passes the limit of 3% that was set beforehand. Radicals' aren't checked.", "On 16 measured polarisabilities (of hydrides, halides, three metallocenes and OsO4), ωB97M-V is off by a mean of 0.31 Å³ (3.6%), which passes the limit of 6% that was set beforehand, as do its trends. Its mean signed error is -2.2%, and its largest is 0.93 Å³. Its differences between related molecules are 11% off, and 23 of the 23 that are clearly not zero have the right sign."], "vertical_ionisation_energy_eV": {"ωB97M-V": 9.79, "PBE0-D3(BJ)": 9.72, "r²SCAN-D4": 9.66, "B2GP-PLYP-D3(BJ)": 9.84, "CCSD(T)": 10.04}, "Hartree–Fock_orbitals_[binding_eV,kinetic_eV,electrons]": [[9.8, 27.4, 2, "moved to the ionisation energy"], [13.3, 31.3, 2], [14.2, 31.4, 2], [15.4, 25.3, 2], [15.9, 32.1, 2], [17.4, 27.1, 2], [20.6, 32.9, 2], [25.4, 37.4, 2], [29.0, 39.1, 2], [305.4, 435.9, 6]], "BEB_cross_section_Å²": {"10 eV": 0.0316, "12 eV": 0.344, "15 eV": 0.923, "20 eV": 2.53, "30 eV": 5.08, "50 eV": 7.23, "70 eV": 7.69, "100 eV": 7.48, "200 eV": 5.91, "500 eV": 3.45, "1000 eV": 2.08}, "its_peak": {"eV": 74, "Å²": 7.7}, "BEB_rate_coefficient_for_Maxwellian_electrons_m³_per_s": {"kT = 2 eV": {"value": 1.7e-16, "with_the_methods'_highest_and_lowest_ionisation_energies": [1.5e-16, 1.9e-16]}, "kT = 3 eV": {"value": 1.4e-15, "with_the_methods'_highest_and_lowest_ionisation_energies": [1.3e-15, 1.5e-15]}, "kT = 5 eV": {"value": 9.3e-15, "with_the_methods'_highest_and_lowest_ionisation_energies": [8.9e-15, 9.6e-15]}, "kT = 10 eV": {"value": 5.1e-14, "with_the_methods'_highest_and_lowest_ionisation_energies": [4.9e-14, 5.1e-14]}}, "on_G₀W₀'s_levels": {"G₀W₀_levels_[binding_eV,kinetic_eV,electrons,make-up]": [[10.0, 29.3, 2, "91% C 2p"], [12.7, 31.7, 2, "59% C 2p, 39% H 1s"], [13.5, 32.6, 2, "63% C 2p, 34% H 1s"], [14.7, 25.7, 2, "65% C 2p, 31% H 1s"], [14.8, 32.3, 2, "72% C 2p, 24% H 1s"], [16.2, 27.6, 2, "66% C 2p, 27% H 1s"], [18.8, 33.6, 2, "37% C 2p, 33% H 1s"], [22.5, 38.4, 2, "48% C 2s, 28% H 1s"], [25.2, 39.6, 2, "68% C 2s, 20% H 1s"], [279.4, 435.4, 6, "99% C 1s", "DFT's"]], "BEB_cross_section_Å²": {"10 eV": 0.00239, "12 eV": 0.287, "15 eV": 0.984, "20 eV": 2.85, "30 eV": 5.65, "50 eV": 7.89, "70 eV": 8.34, "100 eV": 8.08, "200 eV": 6.34, "500 eV": 3.68, "1000 eV": 2.22}, "its_peak": {"eV": 72, "Å²": 8.34}, "BEB_rate_coefficient_for_Maxwellian_electrons_m³_per_s": {"kT = 2 eV": 1.7e-16, "kT = 3 eV": 1.5e-15, "kT = 5 eV": 1e-14, "kT = 10 eV": 5.6e-14}, "agreement": "Its first level, at 9.98 eV, is 2% above ωB97M-V's vertical ionisation energy. Its peak is 8% above that on Hartree–Fock's levels, and its rate at kT = 3 eV is 5% above theirs."}, "in_ωB97M-V": {"dipole_moment_D": 0.4, "mean_polarisability_Å³": 6.02}, "atoms_in_ωB97X-D3(BJ)_Å": "C 0.000 0.000 0.000; C -0.669 -1.039 -0.481; C -1.836 -0.946 -1.420; H -0.270 1.019 -0.265; H 0.840 -0.129 0.674; H -0.367 -2.042 -0.187; H -2.726 -1.406 -0.980; H -1.628 -1.479 -2.353; H -2.068 0.093 -1.660", "run_times": ["ωB97X-D3(BJ) relaxations of a neutral species, with its vibrations, and its single points in four functionals and with spin–orbit coupling, and its ions at that structure, its Hartree–Fock orbitals and its dipole in small fields, in PySCF (9 atoms): 163 s on 4 vCPUs (AMD EPYC).", "ωB97X-D3(BJ) single points of a neutral and its cation, with the neutral's Hartree–Fock orbitals and G0W0 levels, in PySCF (9 atoms): 17 s on 4 vCPUs (AMD EPYC)."]}